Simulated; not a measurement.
{"formula": "NaTiP2O7", "space_group": "P2_1/c", "property": "infrared spectrum", "method": {"name": "r²SCAN+U (U = 1.4 eV on Ti), from the harmonic vibrations at Γ and the Born charges, with those charges from Berry phases, and with the electronic permittivity in HSE06", "program": "dft", "known_error": "In our tests of r²SCAN on 200 measured infrared and Raman lines of 41 crystals, half of the frequencies were within 1.6% and nine in ten within 7%, soft ones worst, but no intensity was compared with a measurement; none of those tests was on a magnet."}, "notes": ["In our tests HSE06's electronic permittivity was 5% below the measured one in MnO, and 7 to 25% below PBEsol+U's in four oxides.", "By symmetry, the optical modes are 33Ag + 33Bg, seen in Raman spectra alone; and 32Au + 31Bu, seen in infrared spectra alone.", "Only a few kinds of bond are examined in naming a mode's motion, so it may also stretch others.", "The lines are at their harmonic, transverse frequencies. Stability away from Γ wasn't calculated. Intensities are areas, averaged over directions and for a mole of the formula as it's written. A relative one has the largest as 100, and is null where symmetry forbids the line. Brackets give the direction of the field that is absorbed. Only the main shares of the kinetic energy are given.", "The remaining notes are on the crystal's structure and ground state.", "r²SCAN+U can choose the wrong magnetic order, or give one to a crystal that really has none.", "A U can give moments to a compound with one d electron that really has none, as it does the metal SrVO₃, and VO₂, whose ions really pair."], "caution": "The crystal's structure or ground state is in some doubt; see the notes after the results.", "structure": {"cell": {"a": 7.408, "b": 7.916, "c": 9.787, "beta": 111.8}, "sites": [["Na", "4e", 0.2158, 0.0216, 0.2108], ["Ti", "4e", 0.2392, 0.0082, 0.7508], ["P", "4e", 0.1729, 0.713, 0.9552], ["P", "4e", 0.4273, 0.2447, 0.0433], ["O", "4e", 0.036, 0.5836, 0.8552], ["O", "4e", 0.1284, 0.607, 0.3969], ["O", "4e", 0.1953, 0.704, 0.1154], ["O", "4e", 0.3172, 0.2171, 0.8796], ["O", "4e", 0.3218, 0.1356, 0.6059], ["O", "4e", 0.3742, 0.6578, 0.939], ["O", "4e", 0.4845, 0.0816, 0.132]], "relaxed_in": "r²SCAN+U (U = 1.4 eV on Ti)", "starting_structure": "a calculated one from the Materials Project"}, "values": {"infrared_active_lines": 63, "strongest_line_cm-1": 1092, "its_intensity_km_per_mol": 2082, "total_intensity_km_per_mol": 9365, "highest_polar_longitudinal_frequency_cm-1": 1268, "lines": [{"frequency_cm-1": 66, "symmetry": "Ag", "relative_intensity": null, "raman_active": true, "kinetic_energy": "O 55%, Na 22%, P 21%"}, {"frequency_cm-1": 75, "symmetry": "Bu (⊥ b)", "relative_intensity": 0, "raman_active": false, "kinetic_energy": "Na 74%, O 17%"}, {"frequency_cm-1": 80, "symmetry": "Au (∥ b)", "relative_intensity": 3, "raman_active": false, "kinetic_energy": "Na 87%"}, {"frequency_cm-1": 82, "symmetry": "Ag", "relative_intensity": null, "raman_active": true, "kinetic_energy": "Na 64%, O 28%"}, {"frequency_cm-1": 84, "symmetry": "Bg", "relative_intensity": null, "raman_active": true, "kinetic_energy": "Na 94%"}, {"frequency_cm-1": 89, "symmetry": "Au (∥ b)", "relative_intensity": 0, "raman_active": false, "kinetic_energy": "O 54%, Na 27%, P 16%"}, {"frequency_cm-1": 92, "symmetry": "Bu (⊥ b)", "relative_intensity": 0, "raman_active": false, "kinetic_energy": "O 54%, Na 25%, P 19%"}, {"frequency_cm-1": 96, "symmetry": "Ag", "relative_intensity": null, "raman_active": true, "kinetic_energy": "O 53%, Na 26%"}, {"frequency_cm-1": 97, "symmetry": "Bg", "relative_intensity": null, "raman_active": true, "kinetic_energy": "O 44%, P 22%, Na 17%"}, {"frequency_cm-1": 115, "symmetry": "Bg", "relative_intensity": null, "raman_active": true, "kinetic_energy": "O 56%, Na 25%"}, {"frequency_cm-1": 126, "symmetry": "Bu (⊥ b)", "relative_intensity": 0, "raman_active": false, "kinetic_energy": "O 83%"}, {"frequency_cm-1": 127, "symmetry": "Bg", "relative_intensity": null, "raman_active": true, "kinetic_energy": "O 72%"}, {"frequency_cm-1": 131, "symmetry": "Ag", "relative_intensity": null, "raman_active": true, "kinetic_energy": "O 44%, Na 26%, Ti 17%"}, {"frequency_cm-1": 136, "symmetry": "Au (∥ b)", "relative_intensity": 0, "raman_active": false, "kinetic_energy": "O 44%, Na 42%"}, {"frequency_cm-1": 140, "symmetry": "Au (∥ b)", "relative_intensity": 0, "raman_active": false, "kinetic_energy": "O 50%, Na 24%"}, {"frequency_cm-1": 144, "symmetry": "Bg", "relative_intensity": null, "raman_active": true, "kinetic_energy": "O 61%, Na 19%"}, {"frequency_cm-1": 146, "symmetry": "Ag", "relative_intensity": null, "raman_active": true, "kinetic_energy": "Na 49%, O 41%"}, {"frequency_cm-1": 149, "symmetry": "Bu (⊥ b)", "relative_intensity": 1, "raman_active": false, "kinetic_energy": "Na 67%, O 25%"}, {"frequency_cm-1": 149, "symmetry": "Au (∥ b)", "relative_intensity": 0, "raman_active": false, "kinetic_energy": "O 53%, P 23%, Na 20%"}, {"frequency_cm-1": 152, "symmetry": "Ag", "relative_intensity": null, "raman_active": true, "kinetic_energy": "O 58%, P 16%"}, {"frequency_cm-1": 158, "symmetry": "Bg", "relative_intensity": null, "raman_active": true, "kinetic_energy": "Na 44%, O 42%"}, {"frequency_cm-1": 162, "symmetry": "Bu (⊥ b)", "relative_intensity": 0, "raman_active": false, "kinetic_energy": "O 79%"}, {"frequency_cm-1": 164, "symmetry": "Ag", "relative_intensity": null, "raman_active": true, "kinetic_energy": "O 71%, Na 22%"}, {"frequency_cm-1": 165, "symmetry": "Bg", "relative_intensity": null, "raman_active": true, "kinetic_energy": "O 72%, P 16%"}, {"frequency_cm-1": 176, "symmetry": "Ag", "relative_intensity": null, "raman_active": true, "kinetic_energy": "O 35%, Na 26%, Ti 23%"}, {"frequency_cm-1": 178, "symmetry": "Au (∥ b)", "relative_intensity": 0, "raman_active": false, "kinetic_energy": "O 58%, Na 27%"}, {"frequency_cm-1": 186, "symmetry": "Ag", "relative_intensity": null, "raman_active": true, "kinetic_energy": "O 71%, P 23%", "motion": "shifts P₂O₇ groups"}, {"frequency_cm-1": 186, "symmetry": "Bu (⊥ b)", "relative_intensity": 3, "raman_active": false, "kinetic_energy": "Na 64%, O 23%"}, {"frequency_cm-1": 186, "symmetry": "Bg", "relative_intensity": null, "raman_active": true, "kinetic_energy": "O 55%, Ti 19%"}, {"frequency_cm-1": 192, "symmetry": "Bg", "relative_intensity": null, "raman_active": true, "kinetic_energy": "O 74%, P 22%"}, {"frequency_cm-1": 195, "symmetry": "Au (∥ b)", "relative_intensity": 0, "raman_active": false, "kinetic_energy": "O 74%, P 21%"}, {"frequency_cm-1": 197, "symmetry": "Au (∥ b)", "relative_intensity": 1, "raman_active": false, "kinetic_energy": "O 49%, Na 36%"}, {"frequency_cm-1": 204, "symmetry": "Bu (⊥ b)", "relative_intensity": 1, "raman_active": false, "kinetic_energy": "O 87%"}, {"frequency_cm-1": 208, "symmetry": "Bg", "relative_intensity": null, "raman_active": true, "kinetic_energy": "Na 45%, O 38%"}, {"frequency_cm-1": 211, "symmetry": "Ag", "relative_intensity": null, "raman_active": true, "kinetic_energy": "O 62%, Na 21%"}, {"frequency_cm-1": 216, "symmetry": "Bu (⊥ b)", "relative_intensity": 1, "raman_active": false, "kinetic_energy": "O 72%"}, {"frequency_cm-1": 218, "symmetry": "Bg", "relative_intensity": null, "raman_active": true, "kinetic_energy": "O 71%, Na 16%"}, {"frequency_cm-1": 219, "symmetry": "Au (∥ b)", "relative_intensity": 0, "raman_active": false, "kinetic_energy": "O 82%"}, {"frequency_cm-1": 221, "symmetry": "Ag", "relative_intensity": null, "raman_active": true, "kinetic_energy": "O 55%, Ti 18%, Na 18%"}, {"frequency_cm-1": 223, "symmetry": "Bu (⊥ b)", "relative_intensity": 3, "raman_active": false, "kinetic_energy": "O 74%"}, {"frequency_cm-1": 226, "symmetry": "Au (∥ b)", "relative_intensity": 1, "raman_active": false, "kinetic_energy": "O 65%, Ti 20%"}, {"frequency_cm-1": 233, "symmetry": "Bu (⊥ b)", "relative_intensity": 1, "raman_active": false, "kinetic_energy": "O 78%", "motion": "bends P₂O₇ groups"}, {"frequency_cm-1": 238, "symmetry": "Ag", "relative_intensity": null, "raman_active": true, "kinetic_energy": "O 74%"}, {"frequency_cm-1": 262, "symmetry": "Bg", "relative_intensity": null, "raman_active": true, "kinetic_energy": "Ti 47%, O 43%"}, {"frequency_cm-1": 268, "symmetry": "Au (∥ b)", "relative_intensity": 0, "raman_active": false, "kinetic_energy": "O 57%, Ti 38%"}, {"frequency_cm-1": 276, "symmetry": "Ag", "relative_intensity": null, "raman_active": true, "kinetic_energy": "O 49%, Ti 42%"}, {"frequency_cm-1": 279, "symmetry": "Au (∥ b)", "relative_intensity": 2, "raman_active": false, "kinetic_energy": "Ti 50%, O 34%"}, {"frequency_cm-1": 289, "symmetry": "Au (∥ b)", "relative_intensity": 0, "raman_active": false, "kinetic_energy": "O 65%, Ti 23%"}, {"frequency_cm-1": 290, "symmetry": "Bg", "relative_intensity": null, "raman_active": true, "kinetic_energy": "O 64%, Ti 30%"}, {"frequency_cm-1": 293, "symmetry": "Bu (⊥ b)", "relative_intensity": 11, "raman_active": false, "kinetic_energy": "Ti 58%, O 34%"}, {"frequency_cm-1": 293, "symmetry": "Ag", "relative_intensity": null, "raman_active": true, "kinetic_energy": "O 45%, Ti 43%"}, {"frequency_cm-1": 303, "symmetry": "Bg", "relative_intensity": null, "raman_active": true, "kinetic_energy": "O 79%, Ti 15%"}, {"frequency_cm-1": 310, "symmetry": "Bu (⊥ b)", "relative_intensity": 1, "raman_active": false, "kinetic_energy": "O 69%, Ti 21%", "motion": "bends P₂O₇ groups"}, {"frequency_cm-1": 317, "symmetry": "Ag", "relative_intensity": null, "raman_active": true, "kinetic_energy": "O 59%, Ti 32%"}, {"frequency_cm-1": 319, "symmetry": "Au (∥ b)", "relative_intensity": 4, "raman_active": false, "kinetic_energy": "O 78%", "motion": "bends P₂O₇ groups"}, {"frequency_cm-1": 329, "symmetry": "Au (∥ b)", "relative_intensity": 8, "raman_active": false, "kinetic_energy": "O 77%", "motion": "bends P₂O₇ groups"}, {"frequency_cm-1": 332, "symmetry": "Bg", "relative_intensity": null, "raman_active": true, "kinetic_energy": "O 70%, P 17%", "motion": "bends P₂O₇ groups"}, {"frequency_cm-1": 335, "symmetry": "Bu (⊥ b)", "relative_intensity": 28, "raman_active": false, "kinetic_energy": "Ti 58%, O 37%"}, {"frequency_cm-1": 343, "symmetry": "Bu (⊥ b)", "relative_intensity": 0, "raman_active": false, "kinetic_energy": "O 76%, P 16%", "motion": "bends P₂O₇ groups"}, {"frequency_cm-1": 357, "symmetry": "Ag", "relative_intensity": null, "raman_active": true, "kinetic_energy": "O 86%", "motion": "bends P₂O₇ groups"}, {"frequency_cm-1": 366, "symmetry": "Bu (⊥ b)", "relative_intensity": 8, "raman_active": false, "kinetic_energy": "O 73%, Ti 20%", "motion": "bends P₂O₇ groups"}, {"frequency_cm-1": 371, "symmetry": "Bg", "relative_intensity": null, "raman_active": true, "kinetic_energy": "Ti 53%, O 37%"}, {"frequency_cm-1": 372, "symmetry": "Ag", "relative_intensity": null, "raman_active": true, "kinetic_energy": "O 78%", "motion": "bends P₂O₇ groups"}, {"frequency_cm-1": 375, "symmetry": "Au (∥ b)", "relative_intensity": 11, "raman_active": false, "kinetic_energy": "O 70%, Ti 23%"}, {"frequency_cm-1": 381, "symmetry": "Bg", "relative_intensity": null, "raman_active": true, "kinetic_energy": "O 83%", "motion": "bends P₂O₇ groups"}, {"frequency_cm-1": 399, "symmetry": "Au (∥ b)", "relative_intensity": 1, "raman_active": false, "kinetic_energy": "O 88%", "motion": "bends P₂O₇ groups"}, {"frequency_cm-1": 411, "symmetry": "Bg", "relative_intensity": null, "raman_active": true, "kinetic_energy": "O 75%, Ti 22%", "motion": "bends P₂O₇ groups"}, {"frequency_cm-1": 421, "symmetry": "Ag", "relative_intensity": null, "raman_active": true, "kinetic_energy": "O 89%", "motion": "bends P₂O₇ groups"}, {"frequency_cm-1": 424, "symmetry": "Bu (⊥ b)", "relative_intensity": 8, "raman_active": false, "kinetic_energy": "O 91%", "motion": "bends P₂O₇ groups"}, {"frequency_cm-1": 428, "symmetry": "Au (∥ b)", "relative_intensity": 3, "raman_active": false, "kinetic_energy": "O 85%", "motion": "bends P₂O₇ groups"}, {"frequency_cm-1": 430, "symmetry": "Bu (⊥ b)", "relative_intensity": 2, "raman_active": false, "kinetic_energy": "O 73%, Ti 23%", "motion": "bends P₂O₇ groups"}, {"frequency_cm-1": 440, "symmetry": "Ag", "relative_intensity": null, "raman_active": true, "kinetic_energy": "O 88%", "motion": "bends P₂O₇ groups"}, {"frequency_cm-1": 451, "symmetry": "Bg", "relative_intensity": null, "raman_active": true, "kinetic_energy": "O 89%", "motion": "bends P₂O₇ groups"}, {"frequency_cm-1": 480, "symmetry": "Au (∥ b)", "relative_intensity": 0, "raman_active": false, "kinetic_energy": "O 77%, P 19%", "motion": "bends P₂O₇ groups"}, {"frequency_cm-1": 480, "symmetry": "Bg", "relative_intensity": null, "raman_active": true, "kinetic_energy": "O 78%, P 20%", "motion": "bends P₂O₇ groups"}, {"frequency_cm-1": 483, "symmetry": "Bu (⊥ b)", "relative_intensity": 0, "raman_active": false, "kinetic_energy": "O 76%, P 23%", "motion": "bends P₂O₇ groups"}, {"frequency_cm-1": 502, "symmetry": "Ag", "relative_intensity": null, "raman_active": true, "kinetic_energy": "O 78%", "motion": "bends P₂O₇ groups"}, {"frequency_cm-1": 507, "symmetry": "Bu (⊥ b)", "relative_intensity": 19, "raman_active": false, "kinetic_energy": "O 60%, P 39%", "motion": "bends P₂O₇ groups"}, {"frequency_cm-1": 513, "symmetry": "Ag", "relative_intensity": null, "raman_active": true, "kinetic_energy": "O 74%, P 25%", "motion": "bends P₂O₇ groups"}, {"frequency_cm-1": 513, "symmetry": "Bg", "relative_intensity": null, "raman_active": true, "kinetic_energy": "O 63%, P 35%", "motion": "bends P₂O₇ groups"}, {"frequency_cm-1": 522, "symmetry": "Au (∥ b)", "relative_intensity": 0, "raman_active": false, "kinetic_energy": "O 68%, P 25%", "motion": "bends P₂O₇ groups"}, {"frequency_cm-1": 531, "symmetry": "Bg", "relative_intensity": null, "raman_active": true, "kinetic_energy": "O 82%, P 16%", "motion": "bends P₂O₇ groups"}, {"frequency_cm-1": 537, "symmetry": "Ag", "relative_intensity": null, "raman_active": true, "kinetic_energy": "O 56%, P 31%", "motion": "bends P₂O₇ groups"}, {"frequency_cm-1": 538, "symmetry": "Au (∥ b)", "relative_intensity": 0, "raman_active": false, "kinetic_energy": "O 68%, P 25%", "motion": "bends P₂O₇ groups"}, {"frequency_cm-1": 542, "symmetry": "Bu (⊥ b)", "relative_intensity": 4, "raman_active": false, "kinetic_energy": "O 76%, P 21%", "motion": "bends P₂O₇ groups"}, {"frequency_cm-1": 561, "symmetry": "Bu (⊥ b)", "relative_intensity": 5, "raman_active": false, "kinetic_energy": "O 72%, P 24%", "motion": "bends P₂O₇ groups"}, {"frequency_cm-1": 562, "symmetry": "Ag", "relative_intensity": null, "raman_active": true, "kinetic_energy": "O 73%, P 23%", "motion": "bends P₂O₇ groups"}, {"frequency_cm-1": 565, "symmetry": "Ag", "relative_intensity": null, "raman_active": true, "kinetic_energy": "O 74%, P 23%", "motion": "bends P₂O₇ groups"}, {"frequency_cm-1": 565, "symmetry": "Bg", "relative_intensity": null, "raman_active": true, "kinetic_energy": "O 68%, P 25%", "motion": "bends P₂O₇ groups"}, {"frequency_cm-1": 568, "symmetry": "Au (∥ b)", "relative_intensity": 0, "raman_active": false, "kinetic_energy": "O 72%, P 21%", "motion": "bends P₂O₇ groups"}, {"frequency_cm-1": 591, "symmetry": "Bu (⊥ b)", "relative_intensity": 2, "raman_active": false, "kinetic_energy": "O 72%, P 23%", "motion": "bends P₂O₇ groups"}, {"frequency_cm-1": 591, "symmetry": "Au (∥ b)", "relative_intensity": 4, "raman_active": false, "kinetic_energy": "O 74%, P 23%", "motion": "bends P₂O₇ groups"}, {"frequency_cm-1": 610, "symmetry": "Bg", "relative_intensity": null, "raman_active": true, "kinetic_energy": "O 76%, P 17%", "motion": "bends P₂O₇ groups"}, {"frequency_cm-1": 619, "symmetry": "Bu (⊥ b)", "relative_intensity": 10, "raman_active": false, "kinetic_energy": "O 66%, P 30%", "motion": "bends P₂O₇ groups"}, {"frequency_cm-1": 621, "symmetry": "Bg", "relative_intensity": null, "raman_active": true, "kinetic_energy": "O 65%, P 32%", "motion": "bends P₂O₇ groups"}, {"frequency_cm-1": 625, "symmetry": "Au (∥ b)", "relative_intensity": 0, "raman_active": false, "kinetic_energy": "O 67%, P 30%", "motion": "bends P₂O₇ groups"}, {"frequency_cm-1": 630, "symmetry": "Ag", "relative_intensity": null, "raman_active": true, "kinetic_energy": "O 66%, P 27%", "motion": "bends P₂O₇ groups"}, {"frequency_cm-1": 725, "symmetry": "Au (∥ b)", "relative_intensity": 5, "raman_active": false, "kinetic_energy": "P 56%, O 44%", "motion": "stretches P–O symmetrically"}, {"frequency_cm-1": 730, "symmetry": "Bu (⊥ b)", "relative_intensity": 1, "raman_active": false, "kinetic_energy": "P 56%, O 42%", "motion": "stretches P–O symmetrically"}, {"frequency_cm-1": 740, "symmetry": "Ag", "relative_intensity": null, "raman_active": true, "kinetic_energy": "P 51%, O 48%", "motion": "stretches P–O symmetrically"}, {"frequency_cm-1": 748, "symmetry": "Bg", "relative_intensity": null, "raman_active": true, "kinetic_energy": "P 50%, O 48%", "motion": "stretches P–O symmetrically"}, {"frequency_cm-1": 901, "symmetry": "Bu (⊥ b)", "relative_intensity": 52, "raman_active": false, "kinetic_energy": "O 82%, P 18%", "motion": "stretches P–O"}, {"frequency_cm-1": 924, "symmetry": "Au (∥ b)", "relative_intensity": 6, "raman_active": false, "kinetic_energy": "O 80%, P 20%", "motion": "stretches P–O"}, {"frequency_cm-1": 925, "symmetry": "Ag", "relative_intensity": null, "raman_active": true, "kinetic_energy": "O 80%, P 20%", "motion": "stretches P–O"}, {"frequency_cm-1": 926, "symmetry": "Bg", "relative_intensity": null, "raman_active": true, "kinetic_energy": "O 80%, P 20%", "motion": "stretches P–O antisymmetrically"}, {"frequency_cm-1": 1014, "symmetry": "Ag", "relative_intensity": null, "raman_active": true, "kinetic_energy": "O 77%, P 22%", "motion": "stretches P–O"}, {"frequency_cm-1": 1020, "symmetry": "Bg", "relative_intensity": null, "raman_active": true, "kinetic_energy": "O 90%", "motion": "stretches P–O"}, {"frequency_cm-1": 1021, "symmetry": "Au (∥ b)", "relative_intensity": 2, "raman_active": false, "kinetic_energy": "O 86%", "motion": "stretches P–O"}, {"frequency_cm-1": 1024, "symmetry": "Bu (⊥ b)", "relative_intensity": 6, "raman_active": false, "kinetic_energy": "O 94%", "motion": "stretches P–O"}, {"frequency_cm-1": 1035, "symmetry": "Ag", "relative_intensity": null, "raman_active": true, "kinetic_energy": "O 72%, P 28%", "motion": "stretches P–O antisymmetrically"}, {"frequency_cm-1": 1038, "symmetry": "Au (∥ b)", "relative_intensity": 21, "raman_active": false, "kinetic_energy": "O 81%, P 18%", "motion": "stretches P–O"}, {"frequency_cm-1": 1039, "symmetry": "Bg", "relative_intensity": null, "raman_active": true, "kinetic_energy": "O 61%, P 39%", "motion": "stretches P–O antisymmetrically"}, {"frequency_cm-1": 1040, "symmetry": "Bu (⊥ b)", "relative_intensity": 2, "raman_active": false, "kinetic_energy": "O 80%, P 19%", "motion": "stretches P–O"}, {"frequency_cm-1": 1065, "symmetry": "Ag", "relative_intensity": null, "raman_active": true, "kinetic_energy": "O 72%, P 28%", "motion": "stretches P–O"}, {"frequency_cm-1": 1065, "symmetry": "Bg", "relative_intensity": null, "raman_active": true, "kinetic_energy": "O 78%, P 21%", "motion": "stretches P–O"}, {"frequency_cm-1": 1072, "symmetry": "Au (∥ b)", "relative_intensity": 38, "raman_active": false, "kinetic_energy": "O 62%, P 37%", "motion": "stretches P–O antisymmetrically"}, {"frequency_cm-1": 1084, "symmetry": "Bu (⊥ b)", "relative_intensity": 5, "raman_active": false, "kinetic_energy": "O 58%, P 42%", "motion": "stretches P–O antisymmetrically"}, {"frequency_cm-1": 1087, "symmetry": "Ag", "relative_intensity": null, "raman_active": true, "kinetic_energy": "O 59%, P 41%", "motion": "stretches P–O antisymmetrically"}, {"frequency_cm-1": 1091, "symmetry": "Au (∥ b)", "relative_intensity": 3, "raman_active": false, "kinetic_energy": "O 59%, P 41%", "motion": "stretches P–O antisymmetrically"}, {"frequency_cm-1": 1092, "symmetry": "Bu (⊥ b)", "relative_intensity": 100, "raman_active": false, "kinetic_energy": "O 57%, P 43%", "motion": "stretches P–O antisymmetrically"}, {"frequency_cm-1": 1101, "symmetry": "Ag", "relative_intensity": null, "raman_active": true, "kinetic_energy": "O 61%, P 39%", "motion": "stretches P–O antisymmetrically"}, {"frequency_cm-1": 1106, "symmetry": "Bg", "relative_intensity": null, "raman_active": true, "kinetic_energy": "O 57%, P 43%", "motion": "stretches P–O antisymmetrically"}, {"frequency_cm-1": 1122, "symmetry": "Bg", "relative_intensity": null, "raman_active": true, "kinetic_energy": "O 64%, P 36%", "motion": "stretches P–O antisymmetrically"}, {"frequency_cm-1": 1146, "symmetry": "Bu (⊥ b)", "relative_intensity": 18, "raman_active": false, "kinetic_energy": "O 63%, P 36%", "motion": "stretches P–O antisymmetrically"}, {"frequency_cm-1": 1155, "symmetry": "Au (∥ b)", "relative_intensity": 21, "raman_active": false, "kinetic_energy": "O 65%, P 35%", "motion": "stretches P–O antisymmetrically"}, {"frequency_cm-1": 1173, "symmetry": "Ag", "relative_intensity": null, "raman_active": true, "kinetic_energy": "O 67%, P 33%", "motion": "stretches P–O antisymmetrically"}, {"frequency_cm-1": 1210, "symmetry": "Bu (⊥ b)", "relative_intensity": 13, "raman_active": false, "kinetic_energy": "O 65%, P 35%", "motion": "stretches P–O antisymmetrically"}, {"frequency_cm-1": 1249, "symmetry": "Au (∥ b)", "relative_intensity": 4, "raman_active": false, "kinetic_energy": "O 60%, P 40%", "motion": "stretches P–O antisymmetrically"}, {"frequency_cm-1": 1251, "symmetry": "Bg", "relative_intensity": null, "raman_active": true, "kinetic_energy": "O 62%, P 38%", "motion": "stretches P–O antisymmetrically"}]}, "ground_state": {"method": "r²SCAN+U", "program": "dft", "energy_above_hull_meV_per_atom": 0, "magnetic_order": "ferromagnetic", "kind_of_order_is_decided_in_this_method": false}, "notes_on_the_results": {"notes": ["The Born charges, as means over directions and each element's atoms, are 1.16 for Na, 3.88 for Ti, 3.84 for P and −1.82 for O. A line's dipole needn't follow from the mean Born charges, since their principal values run from 2.95 to 4.49 for P and from −3.58 to −0.97 for O.", "The remaining notes are on the crystal's structure and ground state.", "The magnetic order is undecided, since the lowest states are too close to rank with confidence.", "The gap depends on the order: in r²SCAN+U and on the same k-points, another state, with opposed spins and no net moment, has a gap that is 0.12 eV wider."]}, "run_times": {"this_property": ["r²SCAN+U finite-difference Γ-point phonons with their ground state (44 atoms, 30 k-points, spin-polarised): 30 min on 16 vCPUs (AMD EPYC).", "r²SCAN+U single point with Berry-phase polarisation, 67 runs (44 atoms, 48 k-points, spin-polarised): 43 s to 3.6 min each on 16 vCPUs, summing to 2.3 h.", "HSE06 single point (44 atoms, 12 k-points, spin-polarised): 14 min on 16 vCPUs (Intel Xeon).", "HSE06 DFPT permittivity and Born charges with their ground state (44 atoms, 12 k-points, further k-points of its own for the field's response, spin-polarised): 22 min on 32 vCPUs (Intel Xeon).", "Together these used 60 vCPU-hours."]}}